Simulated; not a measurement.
{"series": "The resistance of the Σ9 (114)[1-10] symmetric tilt boundary in cubic conductors", "what_changes": "the conductor, and with it any crystal structure and the boundary's lowest form, such as which element lies on its plane", "about": "These values are gathered from the members' own records, and the series may have further members that aren't given here. A pair of members is compared in the methods that have both. The methods disagree on it if two put it in opposite orders, each by more than any stated margin, and it's otherwise too close to tell if one is within that margin. Signs are counted likewise. A percentage is null where the mean size is within the margin. Agreement between methods doesn't show that they're right.", "quantities": [{"quantity": "the specific resistance at 300 K, in fΩ m²", "methods_and_checks": [{"for": ["Cu (fcc)", "Ag (fcc)", "Al (fcc)", "Mo (bcc)", "Nb (bcc)", "Rh (fcc)"], "about": "Landauer transmission from plane-wave DFT, in r²SCAN, PBEsol and LAK (the meta-GGA of Lebeda, Aschebrock and Kümmel), across one flat, ordered boundary that r²SCAN relaxed from potentials' proposals. The resistance leaves out the perfect crystals' ballistic one. This method missed its lab check. As a share of what measured polycrystals show for each boundary crossed, which is itself uncertain by up to twofold, the median resistance of clean coincidence boundaries was about 90% in Al, 20% in Cu and 20% in Ni. Against less certain measurements it was about 50% in Au and 80% in Mo. Aluminium's coherent twin resisted 9 times as much as in its one measurement, in each of two programs. Earlier studies by this method missed too, as real boundaries in bulk metals resisted more than the calculated ones."}, {"for": ["Al3Sc (L12)", "CoSi2 (fluorite)", "NiAl (CsCl type)", "NiSi2 (fluorite)", "RhAl (CsCl type)", "RuAl (CsCl type)", "TiC (rock salt)", "TiN (rock salt)"], "about": "Landauer transmission from plane-wave DFT, in r²SCAN, PBEsol and LAK (the meta-GGA of Lebeda, Aschebrock and Kümmel), across one flat, ordered boundary that r²SCAN relaxed from potentials' proposals. The resistance leaves out the perfect crystals' ballistic one. We found no usable measurement of the resistance of a boundary or fault in such a compound. On elemental metals' clean boundaries this method missed its lab check, as in earlier studies, since real polycrystals resisted up to several times as much."}, {"for": ["Au (fcc)", "Ir (fcc)", "Ta (bcc)", "W (bcc)"], "about": "Landauer transmission from plane-wave DFT, in r²SCAN, PBEsol, LAK (the meta-GGA of Lebeda, Aschebrock and Kümmel) and PBEsol+SOC (with spin–orbit coupling), across one flat, ordered boundary that r²SCAN relaxed from potentials' proposals. The resistance leaves out the perfect crystals' ballistic one. This method missed its lab check. As a share of what measured polycrystals show for each boundary crossed, which is itself uncertain by up to twofold, the median resistance of clean coincidence boundaries was about 90% in Al, 20% in Cu and 20% in Ni. Against less certain measurements it was about 50% in Au and 80% in Mo. Aluminium's coherent twin resisted 9 times as much as in its one measurement, in each of two programs. Earlier studies by this method missed too, as real boundaries in bulk metals resisted more than the calculated ones."}, {"for": ["Co (fcc)", "Ni (fcc)"], "about": "The resistance leaves out the perfect crystals' ballistic one. In a magnet each spin's resistance is found alone, and the two are combined in parallel. This method missed its lab check. As a share of what measured polycrystals show for each boundary crossed, which is itself uncertain by up to twofold, the median resistance of clean coincidence boundaries was about 90% in Al, 20% in Cu and 20% in Ni. Against less certain measurements it was about 50% in Au and 80% in Mo. Aluminium's coherent twin resisted 9 times as much as in its one measurement, in each of two programs. Earlier studies by this method missed too, as real boundaries in bulk metals resisted more than the calculated ones."}, {"for": ["CoAl (CsCl type)"], "about": "The resistance leaves out the perfect crystals' ballistic one. We found no usable measurement of the resistance of a boundary or fault in such a compound. On elemental metals' clean boundaries this method missed its lab check, as in earlier studies, since real polycrystals resisted up to several times as much."}, {"for": ["HfN (rock salt)", "ZrN (rock salt)"], "about": "Landauer transmission from plane-wave DFT, in r²SCAN, PBEsol and LDA, across one flat, ordered boundary that r²SCAN relaxed from potentials' proposals. The resistance leaves out the perfect crystals' ballistic one. We found no usable measurement of the resistance of a boundary or fault in such a compound. On elemental metals' clean boundaries this method missed its lab check, as in earlier studies, since real polycrystals resisted up to several times as much."}, {"for": ["IrAl (CsCl type)", "TaC (rock salt)"], "about": "Landauer transmission from plane-wave DFT, in r²SCAN, PBEsol, LAK (the meta-GGA of Lebeda, Aschebrock and Kümmel) and PBEsol+SOC (with spin–orbit coupling), across one flat, ordered boundary that r²SCAN relaxed from potentials' proposals. The resistance leaves out the perfect crystals' ballistic one. We found no usable measurement of the resistance of a boundary or fault in such a compound. On elemental metals' clean boundaries this method missed its lab check, as in earlier studies, since real polycrystals resisted up to several times as much."}, {"for": ["Pd (fcc)", "V (bcc)"], "about": "The resistance leaves out the perfect crystals' ballistic one. This method missed its lab check. As a share of what measured polycrystals show for each boundary crossed, which is itself uncertain by up to twofold, the median resistance of clean coincidence boundaries was about 90% in Al, 20% in Cu and 20% in Ni. Against less certain measurements it was about 50% in Au and 80% in Mo. Aluminium's coherent twin resisted 9 times as much as in its one measurement, in each of two programs. Earlier studies by this method missed too, as real boundaries in bulk metals resisted more than the calculated ones."}, {"for": ["Pt (fcc)"], "about": "The resistance leaves out the perfect crystals' ballistic one. This method missed its lab check. As a share of what measured polycrystals show for each boundary crossed, which is itself uncertain by up to twofold, the median resistance of clean coincidence boundaries was about 90% in Al, 20% in Cu and 20% in Ni. Against less certain measurements it was about 50% in Au and 80% in Mo. Aluminium's coherent twin resisted 9 times as much as in its one measurement, in each of two programs. Earlier studies by this method missed too, as real boundaries in bulk metals resisted more than the calculated ones."}], "members": [{"member": "Cu (fcc)", "note": "Few or none of the search's random starts led straight to this form, so a lower one may well exist.", "r²SCAN": 0.118, "PBEsol": 0.118, "LAK": 0.122}, {"member": "Ag (fcc)", "note": "Few or none of the search's random starts led straight to this form, so a lower one may well exist. The bicrystal in which it was searched was distorted even in its grains' middles, so thicker grains may have another form.", "r²SCAN": 0.106, "PBEsol": 0.115, "LAK": 0.102}, {"member": "Al (fcc)", "r²SCAN": 0.33, "PBEsol": 0.287, "LAK": 0.341}, {"member": "Al3Sc (L12)", "note": "In the transmission's longer slab r²SCAN leaves a force of 0.10 eV/Å on a relaxed atom.", "r²SCAN": 1.67, "PBEsol": 1.66, "LAK": 1.69}, {"member": "Au (fcc)", "note": "Few or none of the search's random starts led straight to this form, so a lower one may well exist. The bicrystal in which it was searched was distorted even in its grains' middles, so thicker grains may have another form.", "r²SCAN": 0.14, "PBEsol": 0.151, "LAK": 0.127, "PBEsol+SOC": 0.172}, {"member": "Co (fcc)"}, {"member": "CoAl (CsCl type)"}, {"member": "CoSi2 (fluorite)", "r²SCAN": 1.61, "PBEsol": 1.59, "LAK": 1.64}, {"member": "HfN (rock salt)", "note": "In PBEsol and LDA: the program warned of lost moment. In the transmission's longer slab r²SCAN leaves a force of 0.35 eV/Å on a relaxed atom.", "r²SCAN": 2.42, "PBEsol": 2.22, "LDA": 2.22}, {"member": "Ir (fcc)", "note": "Few or none of the search's random starts led straight to this form, so a lower one may well exist.", "r²SCAN": 0.553, "PBEsol": 0.547, "LAK": 0.573, "PBEsol+SOC": 0.584}, {"member": "IrAl (CsCl type)", "note": "In the transmission's longer slab r²SCAN leaves a force of 0.18 eV/Å on a relaxed atom.", "r²SCAN": 7.87, "PBEsol": 7.15, "LAK": 9.47, "PBEsol+SOC": 8.1}, {"member": "Mo (bcc)", "r²SCAN": 0.891, "PBEsol": 0.841, "LAK": 0.956}, {"member": "Nb (bcc)", "note": "Few or none of the search's random starts led straight to this form, so a lower one may well exist.", "r²SCAN": 0.684, "PBEsol": 0.662, "LAK": 0.707}, {"member": "Ni (fcc)"}, {"member": "NiAl (CsCl type)", "r²SCAN": 0.509, "PBEsol": 0.503, "LAK": 0.519}, {"member": "NiSi2 (fluorite)", "note": "Few or none of the search's random starts led straight to this form, so a lower one may well exist.", "r²SCAN": 4.45, "PBEsol": 3.74, "LAK": 4.92}, {"member": "Pd (fcc)"}, {"member": "Pt (fcc)"}, {"member": "Rh (fcc)", "r²SCAN": 0.409, "PBEsol": 0.418, "LAK": 0.399}, {"member": "RhAl (CsCl type)", "r²SCAN": 3.65, "PBEsol": 3.55, "LAK": 3.81}, {"member": "RuAl (CsCl type)", "r²SCAN": 0.806, "PBEsol": 0.77, "LAK": 0.843}, {"member": "Ta (bcc)", "note": "Its disturbed atoms lie in separate layers, or spread over more than 9 Å, so it may include a fault beside the named boundary, and its values are those of the whole. The bicrystal in which it was searched was distorted even in its grains' middles, so thicker grains may have another form.", "r²SCAN": 1.25, "PBEsol": 1.18, "LAK": 1.37, "PBEsol+SOC": 1.19}, {"member": "TaC (rock salt)", "note": "In the transmission's longer slab r²SCAN leaves a force of 0.41 eV/Å on a relaxed atom.", "r²SCAN": 1.73, "PBEsol": 1.72, "LAK": 1.69, "PBEsol+SOC": 1.74}, {"member": "TiC (rock salt)", "r²SCAN": 7.54, "PBEsol": 8.87, "LAK": 6.97}, {"member": "TiN (rock salt)", "note": "In the transmission's longer slab r²SCAN leaves a force of 0.19 eV/Å on a relaxed atom.", "r²SCAN": 2.1, "PBEsol": 1.98, "LAK": 2.19}, {"member": "V (bcc)"}, {"member": "W (bcc)", "note": "In the transmission's longer slab r²SCAN leaves a force of 0.10 eV/Å on a relaxed atom.", "r²SCAN": 1.32, "PBEsol": 1.22, "LAK": 1.54, "PBEsol+SOC": 1.6}, {"member": "ZrN (rock salt)", "note": "In PBEsol and LDA: the program warned of lost moment. In the transmission's longer slab r²SCAN leaves a force of 0.33 eV/Å on a relaxed atom.", "r²SCAN": 3.13, "PBEsol": 2.54, "LDA": 2.47}]}]}